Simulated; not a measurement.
{"formula": "Sr2ZnNbO6", "space_group": "P2_1/c", "property": "relaxed structure and formation energy", "method": {"name": "r²SCAN", "program": "dft", "known_error": "On oxides and halides in our tests, it missed measured formation enthalpies by 0.07 eV per atom and volumes by 1% on average. Its competing phases and elements may have used any of our builds. Put on one zero, their energies agreed within 0.13 meV per atom in nine of ten, but about one magnetic run in fifty ended in another state."}, "notes": ["A learned potential took the relaxation's first steps, and DFT finished it. No distortion of lower symmetry was looked for, except any that an order of spins or orbitals brings, so the crystal may be unstable against one.", "The hull is built from a list of measured and predicted phases of these elements, in the same method. Most of those were relaxed by a learned potential and then loosely by DFT, which in a few left the potential's cell as it was.", "In our tests the cohesive energies of 22 transition metals missed by 0.4 eV per atom on average, and a compound carries its elements' errors in proportion.", "The states at the Fermi level are averaged over about 0.1 eV.", "A label such as O1 counts that element's sites, in the structure's order.", "The formation energy is relative to fcc Sr (ferromagnetic in r²SCAN, unlike the real metal; the moments lower that metal by about 8 meV per Sr atom), hcp Zn, bcc Nb and O₂ molecules.", "Our list of phases has no other structure of this formula, so none was compared.", "r²SCAN can give a metal moments that are too large, or that the real one lacks, and can choose the wrong order."], "structure": {"cell": {"a": 5.644, "b": 5.613, "c": 9.745, "beta": 125.4}, "sites": [["Sr", "4e", 0.247, 0.0139, 0.7494], ["Zn", "2a", 0, 0, 0], ["Nb", "2d", 0.5, 0, 0.5], ["O", "4e", 0.209, 0.2265, 0.4743], ["O", "4e", 0.2484, 0.7336, 0.474], ["O", "4e", 0.3038, 0.0049, 0.254]], "relaxed_in": "r²SCAN", "before_relaxation": {"source": "a calculated one from the Alexandria database", "space_group": "P2_1/c", "cell": {"a": 5.729, "b": 5.712, "c": 9.881, "beta": 125.42}, "sites": [["Sr", "4e", 0.2446, 0.0222, 0.749], ["Zn", "2a", 0, 0, 0], ["Nb", "2d", 0.5, 0, 0.5], ["O", "4e", 0.1999, 0.2205, 0.4697], ["O", "4e", 0.2489, 0.7294, 0.4684], ["O", "4e", 0.3137, 0.0097, 0.2543]]}}, "values": {"formation_energy_eV_per_atom": -2.659, "energy_above_hull_meV_per_atom": 69, "cohesive_energy_eV_per_atom": 5.51, "band_gap_eV": 0.0, "states_at_fermi_level_per_eV_per_atom": 0.29, "unenhanced_sommerfeld_coefficient_mJ_per_K2_per_mol_of_atoms": 0.69, "density_g_per_cm3": 5.67, "volume_Å3_per_atom": 12.58, "magnetic_order": "ferromagnetic", "kind_of_order_is_decided_in_this_method": true, "net_moment_μB_per_formula_unit": 1.0, "dimensions_of_bonding": 3, "is_polar": false, "nearest_neighbours_Å": {"Nb–O": 1.97, "Zn–O": 2.04, "Sr–O": 2.56}, "neighbours": {"Sr": "12 O at 2.56 to 3.11 Å [SrO₁₂ cuboctahedron]", "Zn": "6 O at 2.04 Å [ZnO₆ octahedron]", "Nb": "6 O (4 at 1.97 and 2 at 1.98 Å) [NbO₆ octahedron]", "O1": "1 Nb at 1.98 Å, 1 Zn at 2.04 Å (Nb–O–Zn 165°) and 4 Sr at 2.59 to 3.11 Å", "O2": "1 Nb at 1.97 Å, 1 Zn at 2.04 Å (Nb–O–Zn 165°) and 4 Sr at 2.59 to 3.11 Å", "O3": "1 Nb at 1.97 Å, 1 Zn at 2.04 Å (Nb–O–Zn 164°) and 4 Sr at 2.56 to 3.09 Å"}, "shortest_distances_of_other_pairs_Å": {"Sr–Zn": 3.37, "Sr–Nb": 3.38, "Sr–Sr": 3.96, "Zn–Nb": 3.97}, "lowest_mixture_of_other_formulas": [{"formula": "Sr3ZnNb2O9", "space_group": "P-3m1", "share_of_atoms": 0.75, "formation_energy_eV_per_atom": -3.0, "structure_is_from": "the Materials Project"}, {"formula": "SrO2", "space_group": "C2/c", "share_of_atoms": 0.15, "formation_energy_eV_per_atom": -2.097, "structure_is_from": "OQMD"}, {"formula": "ZnO", "space_group": "P6_3mc", "share_of_atoms": 0.1, "formation_energy_eV_per_atom": -1.636, "structure_is_from": "the Materials Project"}], "energy_above_that_mixture_meV_per_atom": 69}, "notes_on_the_results": {"notes": ["Through its 12 O, Sr shares faces with 6 Sr, 4 Zn and 4 Nb, and corners with 12 Sr. Through its 6 O, Zn shares faces with 8 Sr, and corners with 6 Nb. Through its 6 O, Nb shares faces with 8 Sr, and corners with 6 Zn.", "The SrO₂ in the mixture lies 9 meV per atom below a measured form, which is in space group I4/mmm (COD 1010114).", "It has no gap, as the valence and conduction bands overlap, by at least 0.61 eV. The crystal's carriers and moments are those of holes in its anions' p bands. A functional without exact exchange spreads such holes too far, and so can a hybrid on the same symmetric structure. A real crystal would probably trap them, on single anions or in bonds between two, and not be a magnetic metal."]}, "run_times": {"relaxation_and_ground_state": ["The learned potential PET-MAD, first guess at the structure, which DFT may not use (20 atoms): 13 s on 4 vCPUs (AMD EPYC).", "r²SCAN single point, 2 runs (20 atoms): 11 s (36 k-points, spin-polarised) and 15 s (72 k-points, light settings) on 4 vCPUs (AMD EPYC).", "r²SCAN single point, 10 runs (spin-polarised): from 7 s (20 atoms, 72 k-points, light settings) to 31 s (20 atoms, 350 k-points) on 16 vCPUs, summing to 2.8 min.", "r²SCAN relaxation, 4 runs (20 atoms): from 14 s (150 k-points, 4 steps) to 30 s (350 k-points, 4 steps) on 16 vCPUs (AMD EPYC), summing to 86 s.", "r²SCAN single point with band energies, 5 runs (20 atoms, 350 k-points, spin-polarised): from 33 s (bands at 61 k-points) to 44 s (bands at 79 k-points) on 16 vCPUs, summing to 3.1 min.", "Together these used 2.0 vCPU-hours."]}}